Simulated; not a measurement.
{"step": "CH3CH* → CH3C* + H*", "face": "θ-CuAl₂(101)", "about": "Part of a network of reactions for the thermal atomic layer deposition of CuAl2 on itself. The slab was cut from the crystal at rev-vdW-DF2's lattice (a = 6.044, c = 4.870 Å), and is 6.3 Å thick, with its lowest 42% of atoms held and Al and Cu outermost. In rev-vdW-DF2 its surface energy is 20% above that of the lowest face that was tried, (001), at chemical potentials midway between those of the film's equilibria with its two neighbouring solids. In rev-vdW-DF2's tests of this slab with Cl, CO and an adatom, a finer k-mesh than the energies' moved an energy of adsorption by up to 0.03 eV (2.5%), a wider cell (where the site was the same) by 0.01 eV (1.1%), and more held layers by 0.11 eV (10.4%), where the percentages are of those energies' mean size. By rev-vdW-DF2's static energies this ending would take up more Al even at the film's Al-poor limit, so a lone fragment here binds to a face that would probably be partly covered. The film is taken to be this form of the crystal, though it may grow in another, or be amorphous.", "method": "Plane-wave PAW DFT in our DFT code. rev-vdW-DF2 made the structures and vibrations, from starts that learned potentials proposed, and r²SCAN+rVV10, optB88-vdW and RPBE are single points on those structures. optB88-vdW is close kin to rev-vdW-DF2, so their agreement shows little, and RPBE has no dispersion, so it binds large fragments too weakly. A star marks what is adsorbed. Each fragment is alone in its cell on a clean face, where a film that grows is crowded and rough. Energies are electronic, with no zero-point energy unless they say so. The slab is Al48Cu24, with its lowest 30 atoms held, in a cell of 1.41 nm² by 22.5 Å, with a dipole correction. Its k-mesh is 2×2 shifted for structures and 3×3 shifted for energies, which are extrapolated from a Gaussian smearing of 0.2 eV. Each energy had a search for lower electronic states. rev-vdW-DF2's also tested for a magnet, and the other methods have spin only where it found one. Wavenumbers are with the slab held still, so by the reduced mass the stretch of a bond to one of its atoms is too low, by up to about half where that atom is much the lighter. Reactants and products are each at their lowest found, and apart, from runs that aren't among those timed here. Atoms count as bonded within 1.22 times the sum of their covalent radii plus 0.1 Å, and hollows of different stacking aren't told apart.", "search": "The learned potential PET-MAD began 18 scans and 40 guesses with the bonds half made, and refined the lowest, which it also tried at 24 other places. Another learned potential climbed from 32 copies of the lowest tops. DFT tried 3 of the lowest paths, and a lower one may exist. Moves between sites and conformers are taken to be faster than the step. One calculator jumped between all these structures, which is the likely cause of any warning on its trajectory's energy.", "known_errors": ["Against 15 barriers of small molecules on Ru, Rh, Ir and NiAl, derived from measurements (three are those of functionals that match molecular beams, one of them RPBE), the mean absolute error was 0.41 eV (46% of the mean size) in rev-vdW-DF2, 0.50 (55%) in r²SCAN+rVV10, 0.35 (39%) in optB88-vdW and 0.16 (18%) in RPBE. On average rev-vdW-DF2 put the 7 from the gas 0.56 eV (77%) too low, the 5 splittings on the surface 0.29 eV (31%) too low and the 3 recombinations 0.28 eV (22%) too high. In rev-vdW-DF2, 29 differences between them of over 0.2 eV (0.87 on average) were 58% off, and 86% had the right sign. So rev-vdW-DF2 missed our pass mark (0.2 eV and 25%, with differences under 50% off and 85% right in sign). RPBE met it. Trends between faces are barely tested. No measured case had a halogen, a precursor or a large ligand, or was on Mo or a silicide.", "A random 162 steps were searched again on PET-MAD alone, about three times as hard and from another seed. In rev-vdW-DF2 its top was over 0.1 eV lower (about 14% of a typical barrier) in 24, and that much higher in 11. Only 10 of the lower ones were converged saddles that lead to the products, and those were at most 0.5 eV lower.", "As a test of the program alone, VASP made r²SCAN+rVV10 single points on the same structures for 1099 steps of smaller fragments without spin. Its barriers differed from our DFT code's by a mean 0.004 eV (0.6% of their mean size), and by at most 0.03."], "outcome": "The top is a saddle that was converged on DFT's forces, with a negative curvature along its mode. DFT relaxations from its two sides gave the structures before and after it. Those could stop at 0.05 eV/Å, so either may be a shelf and no true minimum.", "top_above_the_reactants_eV": {"rev-vdW-DF2": 1.15, "r²SCAN+rVV10": 1.09, "optB88-vdW": 1.19, "RPBE": 1.22, "range": "0.13 eV, 11% of their mean size (0.10 eV without RPBE)"}, "reaction_energy_eV": {"rev-vdW-DF2": 0.43, "r²SCAN+rVV10": 0.35, "optB88-vdW": 0.43, "RPBE": 0.47, "range": "0.12 eV, 29% of their mean size (0.08 eV without RPBE)", "signs": "agree"}, "rates": {"about": "By transition-state theory, at kT/h over the highest in free energy of the top and the two sides, with no tunnelling, diffusion or count of equivalent paths. Where two fragments meet, a constant is per site, and is to be multiplied by both coverages. The adsorbate's atoms vibrate harmonically on a rigid slab, with imaginary modes and those under 50 cm⁻¹ raised to that, which understates the entropy of what is loosely bound.", "°C": [200, 300, 400], "forward": {"rev-vdW-DF2_zero_point_change_to_the_top_eV": -0.12, "rev-vdW-DF2_prefactor_over_the_top_at_300_°C_per_s": "3.8e+12", "log10_rate_constant_per_s": {"rev-vdW-DF2": [1.6, 3.6, 5.0], "r²SCAN+rVV10": [2.2, 4.1, 5.4], "optB88-vdW": [1.1, 3.2, 4.6], "RPBE": [0.8, 2.9, 4.4], "range": [1.4, 1.2, 1.0], "range_without_RPBE": [1.1, 0.9, 0.8]}}, "backward": {"rev-vdW-DF2_zero_point_change_to_the_top_eV": -0.02, "rev-vdW-DF2_prefactor_over_the_top_at_300_°C_per_s": "7.3e+12", "log10_rate_constant_per_s": {"rev-vdW-DF2": [5.4, 6.7, 7.7], "r²SCAN+rVV10": [5.1, 6.5, 7.5], "optB88-vdW": [4.8, 6.3, 7.3], "RPBE": [5.0, 6.4, 7.4], "range": [0.6, 0.4, 0.4], "range_without_RPBE": [0.6, 0.4, 0.4]}}}, "in_rev-vdW-DF2": {"apart": {"CH3CH*": "C to 2 Al and 1 Cu", "CH3C*": "C to 2 Al and 1 Cu", "H*": "H to 1 Al and 1 Cu"}, "along_the_path": {"before": {"eV_against_the_top_on_the_structures_mesh": -0.71, "parting_C1–H2_Å": 1.13, "bonded": "C to 2 Al and 1 Cu"}, "top": {"eV_against_the_top_on_the_structures_mesh": 0.0, "parting_C1–H2_Å": 1.74, "bonded": "C to 2 Al and 1 Cu; H to 1 Cu"}, "after": {"eV_against_the_top_on_the_structures_mesh": -0.62, "parting_C1–H2_Å": 2.81, "bonded": "C to 2 Al and 1 Cu; H to 1 Al and 1 Cu"}}, "at_the_top": {"bonds_to_the_slab_Å": {"C1–Al(s)": [2.0, 2.01], "C1–Cu(s)": [2.02], "H2–Cu(s)": [1.53]}, "own_bonds_Å": {"C1–C3": 1.52, "C3–H4": 1.1, "C3–H5": 1.1, "C3–H6": 1.1}, "bader_charge_e": -1.52, "bader_charges_e": {"C1": -1.44, "H2": -0.13, "C3": 0.05, "H4": 0.01, "H5": 0.0, "H6": -0.0}, "work_function_eV": {"clean": 4.6, "with_it": 4.4}, "d_band_centre_of_the_bonded_atoms_when_clean_eV": -3.3, "largest_move_of_a_slab_atom_Å": 0.22, "wavenumbers_cm-1": "959i 137 165 217 329 369 439 514 989 1003 1044 1351 1421 1431 1795 2908 2961 2973", "structure_Å": "C1 0.00 0.00 0.89; H2 -0.57 1.64 1.04; C3 -0.25 -0.19 2.38; H4 -0.10 -1.25 2.65; H5 0.42 0.41 3.01; H6 -1.29 0.06 2.66; Al(s) -1.00 -0.98 -0.55; Cu(s) 0.17 1.62 -0.31; Al(s) 1.72 -0.46 -0.02"}}, "run_times": ["a search for a fragment's poses with the learned potential PET-MAD (78 atoms): 161 s on 16 vCPUs (AMD EPYC).", "a search for a step's saddles with the learned potential PET-MAD (78 atoms): 345 s on 16 vCPUs (AMD EPYC).", "rev-vdW-DF2 search for a saddle and its ends in our DFT code, with the learned potential PET-MAD choosing the steps (78 atoms): 857 s on 16 vCPUs (AMD EPYC).", "rev-vdW-DF2 relaxation of a slab in our DFT code (72 atoms): 53 s on 16 vCPUs (Intel Xeon).", "rev-vdW-DF2 single point on a slab in our DFT code, with a search for lower electronic states, 3 runs (72 to 78 atoms): 18 to 276 s each on 16 vCPUs (AMD EPYC, Intel Xeon).", "r²SCAN+rVV10 single point on a slab in our DFT code, with a search for lower electronic states, 2 runs (72 to 78 atoms): 124 to 152 s each on 16 vCPUs (AMD EPYC, Intel Xeon).", "optB88-vdW single point on a slab in our DFT code, with a search for lower electronic states, 2 runs (72 to 78 atoms): 28 to 77 s each on 16 vCPUs (AMD EPYC, Intel Xeon).", "RPBE single point on a slab in our DFT code, with a search for lower electronic states, 2 runs (72 to 78 atoms): 21 to 41 s each on 16 vCPUs (AMD EPYC).", "searches for saddles and their ends with a learned potential, and not DFT (78 atoms): 17 s on one shared H100.", "rev-vdW-DF2 force constants of an adsorbate by finite differences in our DFT code (78 atoms): 485 s on 16 vCPUs (AMD EPYC)."]}